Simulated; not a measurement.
{"formula": "C20H16", "space_group": "P-1", "property": "electric field gradients and quadrupole couplings", "method": {"name": "r²SCAN+rVV10", "program": "dft", "known_error": "In our tests on 74 crystals, 83 quadrupole couplings of various elements lay typically 10% from the measured ones, and within 25% four times in five, though small ones can be far off."}, "notes": ["The gradients are for atoms at rest. Vzz is the tensor's principal value of largest size. A coupling is the size of eQVzz/h, for the isotope's tabulated quadrupole moment Q (Stone, IAEA, INDC(NDS)-0833, 2021). A site's number counts its element's sites in the structure's order.", "Our tests had no ²H. Where water or a CH₃, NH₃ or NH₄ group turns, a measured coupling is an average, and can be far smaller.", "The remaining notes are on the crystal's structure and ground state.", "In a crystal of molecules, the gap in r²SCAN+rVV10 was typically 35 to 45% narrower than by G₀W₀ in our tests."], "caution": "Some of these results are doubtful; see the notes after them.", "values": {"sites": {"C1": {"Vzz_1e21_V_per_m2": -2.49, "asymmetry": 0.1}, "C2": {"Vzz_1e21_V_per_m2": 2.59, "asymmetry": 0.31}, "C3": {"Vzz_1e21_V_per_m2": 2.64, "asymmetry": 0.17}, "C4": {"Vzz_1e21_V_per_m2": -2.52, "asymmetry": 0.11}, "C5": {"Vzz_1e21_V_per_m2": -1.75, "asymmetry": 0.81}, "C6": {"Vzz_1e21_V_per_m2": 2.75, "asymmetry": 0.18}, "C7": {"Vzz_1e21_V_per_m2": 1.34, "asymmetry": 0.81}, "C8": {"Vzz_1e21_V_per_m2": 1.27, "asymmetry": 0.96}, "C9": {"Vzz_1e21_V_per_m2": 2.77, "asymmetry": 0.23}, "C10": {"Vzz_1e21_V_per_m2": 2.52, "asymmetry": 0.28}, "C11": {"Vzz_1e21_V_per_m2": 2.76, "asymmetry": 0.3}, "C12": {"Vzz_1e21_V_per_m2": 2.76, "asymmetry": 0.27}, "C13": {"Vzz_1e21_V_per_m2": -2.27, "asymmetry": 0.06}, "C14": {"Vzz_1e21_V_per_m2": -2.68, "asymmetry": 0.05}, "C15": {"Vzz_1e21_V_per_m2": -1.82, "asymmetry": 0.71}, "C16": {"Vzz_1e21_V_per_m2": 2.87, "asymmetry": 0.1}, "C17": {"Vzz_1e21_V_per_m2": 1.26, "asymmetry": 0.82}, "C18": {"Vzz_1e21_V_per_m2": 1.25, "asymmetry": 0.91}, "C19": {"Vzz_1e21_V_per_m2": 2.65, "asymmetry": 0.15}, "C20": {"Vzz_1e21_V_per_m2": 2.59, "asymmetry": 0.31}, "H1": {"Vzz_1e21_V_per_m2": 2.87, "asymmetry": 0.07, "Vzz_axis": "towards a neighbouring C", "isotope": "2H", "quadrupole_coupling_size_MHz": 0.199, "highest_NQR_line_MHz": 0.152}, "H2": {"Vzz_1e21_V_per_m2": 3.16, "asymmetry": 0.01, "Vzz_axis": "towards a neighbouring C", "isotope": "2H", "quadrupole_coupling_size_MHz": 0.218, "highest_NQR_line_MHz": 0.164}, "H3": {"Vzz_1e21_V_per_m2": 2.74, "asymmetry": 0.02, "Vzz_axis": "towards a neighbouring C", "isotope": "2H", "quadrupole_coupling_size_MHz": 0.189, "highest_NQR_line_MHz": 0.143}, "H4": {"Vzz_1e21_V_per_m2": 2.8, "asymmetry": 0.08, "Vzz_axis": "towards a neighbouring C", "isotope": "2H", "quadrupole_coupling_size_MHz": 0.194, "highest_NQR_line_MHz": 0.149}, "H5": {"Vzz_1e21_V_per_m2": 2.75, "asymmetry": 0.02, "Vzz_axis": "towards a neighbouring C", "isotope": "2H", "quadrupole_coupling_size_MHz": 0.19, "highest_NQR_line_MHz": 0.144}, "H6": {"Vzz_1e21_V_per_m2": 2.73, "asymmetry": 0.03, "Vzz_axis": "towards a neighbouring C", "isotope": "2H", "quadrupole_coupling_size_MHz": 0.188, "highest_NQR_line_MHz": 0.143}, "H7": {"Vzz_1e21_V_per_m2": 2.91, "asymmetry": 0.07, "Vzz_axis": "towards a neighbouring C", "isotope": "2H", "quadrupole_coupling_size_MHz": 0.201, "highest_NQR_line_MHz": 0.154}, "H8": {"Vzz_1e21_V_per_m2": 2.75, "asymmetry": 0.03, "Vzz_axis": "towards a neighbouring C", "isotope": "2H", "quadrupole_coupling_size_MHz": 0.19, "highest_NQR_line_MHz": 0.144}, "H9": {"Vzz_1e21_V_per_m2": 3.21, "asymmetry": 0.01, "Vzz_axis": "towards a neighbouring C", "isotope": "2H", "quadrupole_coupling_size_MHz": 0.222, "highest_NQR_line_MHz": 0.167}, "H10": {"Vzz_1e21_V_per_m2": 2.84, "asymmetry": 0.07, "Vzz_axis": "towards a neighbouring C", "isotope": "2H", "quadrupole_coupling_size_MHz": 0.196, "highest_NQR_line_MHz": 0.151}, "H11": {"Vzz_1e21_V_per_m2": 2.74, "asymmetry": 0.02, "Vzz_axis": "towards a neighbouring C", "isotope": "2H", "quadrupole_coupling_size_MHz": 0.189, "highest_NQR_line_MHz": 0.143}, "H12": {"Vzz_1e21_V_per_m2": 2.85, "asymmetry": 0.07, "Vzz_axis": "towards a neighbouring C", "isotope": "2H", "quadrupole_coupling_size_MHz": 0.197, "highest_NQR_line_MHz": 0.151}, "H13": {"Vzz_1e21_V_per_m2": 2.75, "asymmetry": 0.03, "Vzz_axis": "towards a neighbouring C", "isotope": "2H", "quadrupole_coupling_size_MHz": 0.19, "highest_NQR_line_MHz": 0.144}, "H14": {"Vzz_1e21_V_per_m2": 2.76, "asymmetry": 0.03, "Vzz_axis": "towards a neighbouring C", "isotope": "2H", "quadrupole_coupling_size_MHz": 0.191, "highest_NQR_line_MHz": 0.144}, "H15": {"Vzz_1e21_V_per_m2": 2.85, "asymmetry": 0.07, "Vzz_axis": "towards a neighbouring C", "isotope": "2H", "quadrupole_coupling_size_MHz": 0.197, "highest_NQR_line_MHz": 0.151}, "H16": {"Vzz_1e21_V_per_m2": 2.77, "asymmetry": 0.02, "Vzz_axis": "towards a neighbouring C", "isotope": "2H", "quadrupole_coupling_size_MHz": 0.192, "highest_NQR_line_MHz": 0.145}}}, "structure": {"cell": {"a": 7.495, "b": 7.689, "c": 12.196, "alpha": 78.5, "beta": 72.27, "gamma": 74.22}, "sites": [["C", "2i", 0.0144, 0.1269, 0.1478], ["C", "2i", 0.0164, 0.7496, 0.5816], ["C", "2i", 0.0463, 0.2556, 0.5138], ["C", "2i", 0.0556, 0.124, 0.2366], ["C", "2i", 0.1008, 0.1242, 0.3413], ["C", "2i", 0.1905, 0.1172, 0.5467], ["C", "2i", 0.2018, 0.6272, 0.2014], ["C", "2i", 0.217, 0.654, 0.5878], ["C", "2i", 0.2148, 0.5156, 0.0192], ["C", "2i", 0.2469, 0.9855, 0.375], ["C", "2i", 0.2467, 0.6454, 0.0714], ["C", "2i", 0.2772, 0.9685, 0.4841], ["C", "2i", 0.2808, 0.2006, 0.831], ["C", "2i", 0.3004, 0.3311, 0.8635], ["C", "2i", 0.3192, 0.4826, 0.9058], ["C", "2i", 0.3528, 0.769, 0.9998], ["C", "2i", 0.3633, 0.7863, 0.5416], ["C", "2i", 0.3727, 0.4949, 0.2515], ["C", "2i", 0.4572, 0.7369, 0.8872], ["C", "2i", 0.4588, 0.5828, 0.8427], ["H", "2i", 0.0336, 0.641, 0.4295], ["H", "2i", 0.0202, 0.8636, 0.9321], ["H", "2i", 0.0734, 0.5719, 0.2402], ["H", "2i", 0.1238, 0.4244, 0.0705], ["H", "2i", 0.1709, 0.7609, 0.2295], ["H", "2i", 0.2218, 0.5955, 0.6765], ["H", "2i", 0.2208, 0.1151, 0.6284], ["H", "2i", 0.2678, 0.5424, 0.5347], ["H", "2i", 0.2611, 0.083, 0.8065], ["H", "2i", 0.3233, 0.8799, 0.3193], ["H", "2i", 0.3157, 0.385, 0.3115], ["H", "2i", 0.3705, 0.8796, 0.0358], ["H", "2i", 0.4073, 0.8057, 0.615], ["H", "2i", 0.4167, 0.5717, 0.3012], ["H", "2i", 0.443, 0.1784, 0.162], ["H", "2i", 0.4915, 0.7169, 0.4815]], "relaxed_in": "r²SCAN+rVV10", "starting_structure": "a measured one from the Crystallography Open Database"}, "ground_state": {"method": "r²SCAN+rVV10", "program": "dft", "energy_above_hull_meV_per_atom": 277, "magnetic_order": "none"}, "notes_on_the_results": {"notes": ["Where the asymmetry is near 1, Vzz's sign and axis say little.", "The remaining notes are on the crystal's structure and ground state.", "Its volume ends 5% smaller than in the measured structure from which it began. The calculation leaves out thermal and zero-point expansion."]}, "run_times": {"this_property": ["r²SCAN+rVV10 single point with electric field gradients (72 atoms, 75 k-points): 19 s on 16 vCPUs (AMD EPYC)."]}}